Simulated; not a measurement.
{"series": "The I2 stacking fault on (0 0 0 1) in hcp Os, by normal strain", "what_changes": "the normal strain", "about": "These values are gathered from the members' own records, and the series may have further members that aren't given here. A pair of members is compared in the methods that have both. The methods disagree on it if two put it in opposite orders, each by more than any stated margin, and it's otherwise too close to tell if one is within that margin. Signs are counted likewise. A percentage is null where the mean size is within the margin. Agreement between methods doesn't show that they're right.", "quantities": [{"quantity": "the fault's energy, in mJ/m²", "methods_and_checks": [{"for": ["−3% of normal strain", "+3% of normal strain"], "about": "r²SCAN relaxed a member in the DFT code, with plane waves and PAW, and any other functional is a single point on that structure, scaled to its own volume but for HSE06 and TASK. The strain lies along the normal, with the plane's lattice held. Every functional's energy is at r²SCAN's constant normal stress, and counts the work done against that, which is most of the strain's effect, so their agreement on it says little. Against measured intrinsic faults in eight fcc metals, three of them from compilations, the median error was 7% (11 mJ/m²) in r²SCAN, 9% in PBEsol and 21% in RPBE. Other stackings weren't checked, nor any hcp metal but Co. The effect of strain or of carriers hasn't been checked against measurements."}, {"for": ["none"], "about": "r²SCAN relaxed a member in the DFT code, with plane waves and PAW, and any other functional is a single point on that structure, scaled to its own volume but for HSE06 and TASK. Against measured intrinsic faults in eight fcc metals, three of them from compilations, the median error was 7% (11 mJ/m²) in r²SCAN, 9% in PBEsol and 21% in RPBE. Other stackings weren't checked, nor any hcp metal but Co."}], "members": [{"member": "−3% of normal strain", "r2SCAN": 1046.0, "PBEsol": 1003.0, "RPBE": 953.0, "LDA": 1013.0}, {"member": "none", "r2SCAN": 810.0, "PBEsol": 778.0, "RPBE": 720.0, "LDA": 791.0}, {"member": "+3% of normal strain", "r2SCAN": 604.0, "PBEsol": 583.0, "RPBE": 513.0, "LDA": 601.0}], "agreement": {"margin": 2.0, "all methods": {"on_each_member's_sign": {"agree": 3, "disagree": 0}, "on_each_pair's_order": {"agree": 3, "disagree": 0}}, "PBEsol against r2SCAN": {"on_each_member's_sign": {"agree": 3, "disagree": 0}, "on_each_pair's_order": {"agree": 3, "disagree": 0}, "mean_difference": -32.0, "mean_absolute_difference_as_percent_of_the_mean_size": 3.9, "mean_absolute_difference_in_changes_between_members_as_percent_of_their_mean_size": 5.0}, "RPBE against r2SCAN": {"on_each_member's_sign": {"agree": 3, "disagree": 0}, "on_each_pair's_order": {"agree": 3, "disagree": 0}, "mean_difference": -91.3, "mean_absolute_difference_as_percent_of_the_mean_size": 11.1, "mean_absolute_difference_in_changes_between_members_as_percent_of_their_mean_size": 0.7}, "LDA against r2SCAN": {"on_each_member's_sign": {"agree": 3, "disagree": 0}, "on_each_pair's_order": {"agree": 3, "disagree": 0}, "mean_difference": -18.3, "mean_absolute_difference_as_percent_of_the_mean_size": 2.2, "mean_absolute_difference_in_changes_between_members_as_percent_of_their_mean_size": 6.8}}}]}